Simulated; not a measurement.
{"material": "amorphous Ge₃₆Se₄₂S₂₂", "nominal_atomic_percent": {"Ge": 36.0, "S": 22.0, "Se": 42.0}, "how_its_cells_were_made": "A learned potential (a NEP) cooled 6 melts of about 100 atoms (starting temperature 1200 K) at 0.7 K/ps, under 0.3 GPa, and another, PET-MAD, annealed them. VASP, in r²SCAN+rVV10 without spin, then relaxed each glass's atoms and volume at 0 K. The melts were cooled under a load, which was chosen to bring six trial glasses near their measured densities. So fast a quench leaves more disorder than a real glass has, and the composition may really crystallise or unmix.", "cells": 6, "density": {"method": "The volume that VASP's r²SCAN+rVV10 gave after the learned potential's quench.", "known_error": "It was about 4% under the measured density in 32 chalcogenide glasses and films.", "g_per_cm3": 3.79}, "thermal_conductivity": {"method": "Calculated by the harmonic theory of Allen and Feldman, in r²SCAN+rVV10 without spin, by our plane-wave PAW DFT code. That relaxed each cell's atoms again at its volume, to 0.003 eV/Å, and found its force constants by perturbation theory, at 300 eV and Γ. They were interpolated to 4×4×4 wavevectors, with the long-ranged forces of the Born charges. A mode's diffusivity sums its couplings to the others by the heat flux, and we gave that sum's delta function a Gaussian's standard deviation of 0.48 to 0.5 meV, which is four spacings of the lower half of the modes. The modes have Bose–Einstein statistics, and the structure is frozen at every temperature. Anharmonicity, the long free paths of sound waves, any electrons' heat and a film's interfaces are left out.", "known_error": "It usually reads low, and it failed its check on changes. For about 35 chalcogenide glasses and films at room temperature, it gave a median of about 0.75 of the measured value, and 0.6 to 1.15 for eight in ten. Most bulk selenides read about 0.7, as did Ge₂Sb₂Te₅, the best-measured film, while one laboratory's films and two Te-rich glasses mostly read high. It followed the changes among bulk Ge–Ga–Se glasses, but among like tellurides it did worse than assuming none. Other temperatures are unchecked, and many such glasses soften or crystallise below 600 K.", "numerical_tests": "In tests on about ten chalcogenide cells, another k-point moved the value at 300 K by up to 4%, and the recommended 500 eV by about 1% at most. Leaving out the Born charges' forces lowered it by 2 to 6%. VASP's force constants, with our own sum, gave 7% more in one cell. Twice the atoms moved GeSe₂'s by −1 ± 3%.", "cautions": ["Some of these results are doubtful; see the notes after them."], "at_300_k_w_per_m_k": 0.164, "its_standard_error_over_the_cells": 0.003, "by_cell_at_300_k_w_per_m_k": {"1": 0.153, "2": 0.171, "3": 0.164, "4": 0.166, "5": 0.173, "6": 0.16}, "thermal_diffusivity_at_300_k_mm2_per_s": 0.125, "by_temperature_w_per_m_k": {"100 K": 0.142, "150 K": 0.154, "200 K": 0.16, "250 K": 0.163, "300 K": 0.164, "400 K": 0.166, "500 K": 0.167, "600 K": 0.168}, "notes_on_the_results": {"cautions": ["In cell 5, some interpolated modes away from Γ are imaginary, and are left out."]}}, "minimum_thermal_conductivity": {"method": "Cahill and Pohl's formula, for comparison, with the speeds of sound from Voigt's averages of VASP's r²SCAN+rVV10 elastic constants. For those a learned potential proposed how the ions follow a strain.", "known_error": "It reads high. For about 35 chalcogenides, the value at 300 K was a median 1.3 times the measured one, and 1.1 to 2.1 for eight in ten. Such cells' Young's moduli average about 14% under the measured ones, so the speeds are probably a little low.", "longitudinal_and_transverse_speeds_km_per_s": [2.45, 1.36], "at_300_k_w_per_m_k": 0.3, "at_high_temperature_w_per_m_k": 0.3}, "thermodynamics": {"method": "Our harmonic sums over the same r²SCAN+rVV10 modes of our DFT code, at constant volume.", "known_error": "They weren't checked against measurements. They leave out anharmonicity, expansion, the glass transition and the configurational entropy.", "heat_capacity_j_per_g_k": {"100 K": 0.23, "150 K": 0.286, "200 K": 0.318, "250 K": 0.336, "300 K": 0.347, "400 K": 0.359, "500 K": 0.365, "600 K": 0.368}, "vibrational_entropy_at_300_k_j_per_k_and_mole_of_atoms": 36.4, "zero_point_energy_mev_per_atom": 33.1}, "vibrations": {"method": "Our sums over the same harmonic r²SCAN+rVV10 modes and Allen–Feldman diffusivities of our DFT code, with the cells pooled. A participation ratio is 1 where all atoms share a mode's energy equally.", "known_error": "They weren't checked against measurements. In four cells of various glasses, VASP's wavenumbers agreed within about 5 cm⁻¹ (root mean square). So small a cell describes the lowest band poorly, and overstates a localised mode's participation ratio.", "columns": ["per cent of the modes", "their mean diffusivity in mm²/s", "per cent of the conductivity at 300 K", "their mean participation ratio at Γ", "per cent of the infrared intensity at Γ, by the Born charges of every cell"], "by_wavenumber_per_cm": {"0 to 50": [11.4, 0.363, 35.8, 0.42, 0.4], "50 to 100": [22.5, 0.187, 36.2, 0.44, 2.8], "100 to 150": [16.2, 0.11, 15.0, 0.36, 5.8], "150 to 200": [9.1, 0.051, 3.8, 0.2, 7.0], "200 to 250": [11.1, 0.026, 2.3, 0.13, 17.6], "250 to 300": [11.7, 0.044, 3.9, 0.17, 22.0], "300 to 350": [7.6, 0.028, 1.5, 0.1, 18.3], "350 to 400": [7.1, 0.025, 1.2, 0.06, 20.4], "400 to 450": [3.2, 0.014, 0.3, 0.04, 5.8]}}, "dielectric_response": {"method": "Perturbation theory in r²SCAN+rVV10 by our DFT code, on one shifted k-point, with the ions' part from the harmonic modes at Γ. One soft mode can dominate that part in a cell, so these are medians over every cell.", "known_error": "These weren't checked against measurements, and defect levels in a quenched cell's gap can inflate them. In 99 chalcogenide cells the electronic constant was a median 6% above that of a method in VASP, and the static one 9%. In cell 2, the program warned that the k-points may be too few for this response.", "electronic_dielectric_constant": 6.01, "static_dielectric_constant": 8.99, "mean_born_charges_e": {"Ge": 2.38, "S": -1.55, "Se": -1.22}}, "run_times": ["r²SCAN+rVV10 relaxation, perturbation theory with a field and Allen–Feldman sums in our DFT code, 6 runs (100 atoms): 756 to 1,028 s each on 16 vCPUs (AMD EPYC)."]}